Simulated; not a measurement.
{"formula": "Ag7In4Ga", "space_group": "C2/m", "property": "optical response and colour of a metal", "method": {"name": "r²SCAN", "program": "dft", "known_error": "In our tests on 21 metals, its reflectance near 633 nm missed the measured one by 4 percentage points in the median, but by 19 to 28 in copper, TiN and AuAl₂, and in an earlier test by 38 in VN."}, "notes": ["The spectrum is that of independent particles, without local fields or spin–orbit coupling. The free electrons' damping isn't calculated, but taken as 0.1 eV. The transitions between bands are smeared by 0.1 eV, and their lifetimes, which would smooth peaks and dips, are left out.", "A reflectance is a flat surface's at normal incidence, and the colour is that of its mirror reflection in daylight. They and ε are means over polarisations. The film is free-standing and has that mean ε, and the sunlight is AM1.5G. The sphere is far smaller than the wavelength, and a value for a range is a mean over photon energy.", "r²SCAN puts the filled d bands of Ag too high, so any transitions from them begin too low, in a true metal by some tenths of an eV.", "The lowest plasmon is taken as the first energy at which ε₁ rises through zero with an ε₂ under 2, or under 5 if that zero is sharp. The strongest peak of energy loss can lie far higher. Over 8 eV ε₁ often grazes zero, so the plasmon can be many eV wide, and another zero could have counted. Its energy hasn't been tested against measurement."], "structure": {"cell": {"a": 18.973, "b": 4.641, "c": 5.48, "beta": 102.28}, "sites": [["Ag", "2a", 0, 0, 0], ["Ag", "4i", 0.2152, 0, 0.8742], ["Ag", "4i", 0.2934, 0, 0.4447], ["Ag", "4i", 0.4537, 0, 0.6797], ["In", "4i", 0.1432, 0, 0.2977], ["In", "4i", 0.3872, 0, 0.1131], ["Ga", "2c", 0, 0, 0.5]], "relaxed_in": "r²SCAN", "starting_structure": "a calculated one from the Alexandria database"}, "values": {"unscreened_plasma_energy_of_free_electrons_eV": 5.59, "least_unscreened_plasma_energy_over_polarisations_eV": 4.61, "polarisation_of_plasmon_and_onset": "in the direction in which the crystal conducts best", "lowest_plasmon_eV": 9.73, "interband_onset_eV": null, "reflectance_percent": {"450 nm": 74, "550 nm": 74, "633 nm": 74, "650 nm": 74}, "permittivity_at_633_nm": {"ε1": -19, "ε2": 23}, "interband_ε2": {"0.5 eV": 111, "0.75 eV": 74, "1 eV": 56, "1.25 eV": 45, "1.5 eV": 36, "2 eV": 22, "3 eV": 8.9, "5 eV": 2.7}, "plasmonic_quality_−ε1/ε2_at_633_nm": 0.83, "colour_CIELAB": {"L*": 89, "a*": 0, "b*": 0, "C*": 0}, "sunlight_absorbed_by_an_opaque_piece_percent": 23, "daylight_through_a_10_nm_film_percent": 18, "width_of_hyperbolic_range_eV": 0.0, "absorption_of_a_small_sphere_in_water_um2_per_um3": {"400 to 700 nm": 11, "700 to 1350 nm": 2.6}, "mean_interband_ε2_from_800_to_2500_nm": 61}, "ground_state": {"method": "r²SCAN", "program": "dft", "energy_above_hull_meV_per_atom": 45, "magnetic_order": "none"}, "notes_on_the_results": {"notes": ["The free electrons' plasma energy is 5.59 eV (6.7 along b, 5.2 nearly perpendicular to the ab plane and 4.6 at 6° from a). The plasmon is given for light polarised in the direction in which the crystal conducts best. With the transitions between bands, the lowest plasmon lies at 9.73 eV, where that polarisation's ε₁ rises through zero and ε₂, with the free electrons' part, is 1.4.", "For light polarised in the direction in which the crystal conducts best, the ε₂ of the transitions between bands is already over 1 at 0.3 eV, the lowest energy that is looked at, so no onset is given. A clear window, in which it stays under 1 just above the plasmon, is looked for only where the plasmon lies under 5 eV.", "At 633 nm, depending on the polarisation, the reflectance runs from 72 to 76%, a contrast of 4 points.", "The absorption of a small sphere of it in water has no strong, clear peak between 0.5 and 5 eV, but rises to 189 μm² per μm³ by 5 eV. The sphere's plasmon needs ε₁ near −3.5 and a small ε₂."]}, "run_times": {"this_property": ["r²SCAN single point with independent-particle optics (12 atoms, 280 k-points, 140-point k-mesh for the optics, 168 bands, k·p interpolation between the k-points): 80 s on 16 vCPUs (Intel Xeon)."]}}